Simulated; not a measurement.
{"formula": "CrTeS4", "space_group": "P2/m", "property": "plasma frequency and Fermi velocity", "method": {"name": "r²SCAN+rVV10", "program": "The DFT code and BoltzTraP2 26.3.1", "known_error": "In our tests on 28 metals, its plasma frequencies missed the measured ones by 13% in the median and were mostly too high, most of all in the magnets Fe and FeSn, at 1.7 and 2.6 times the measured."}, "notes": ["BoltzTraP2 interpolated the bands from 594 irreducible k-points. The sums over the Fermi surface are at 300 K, without spin–orbit coupling. The plasma frequency is Drude's, unscreened. All electrons are taken to have one mean free path λ, which isn't calculated. Correlations that make electrons heavier are left out.", "These are the figures of the magnetic order that is given, and can change much with that order.", "The remaining notes are on the crystal's structure and ground state.", "r²SCAN+rVV10 can give a metal moments that are too large, or that the real one lacks, and can choose the wrong order."], "caution": "Some of these results are doubtful; see the notes after them.", "structure": {"cell": {"a": 6.225, "b": 3.571, "c": 5.688, "beta": 91.7}, "sites": [["Cr", "1a", 0, 0, 0], ["Te", "1e", 0.5, 0.5, 0], ["S", "2m", 0.3134, 0, 0.2528], ["S", "2n", 0.1441, 0.5, 0.7661]], "relaxed_in": "r²SCAN+rVV10", "starting_structure": "a calculated one from the Alexandria database"}, "values": {"plasma_frequency_eV": 0.33, "rms_fermi_velocity_1e5_m_per_s": 1.22, "resistivity_times_mean_free_path_1e-16_ohm_m2": 705, "lowest_plasma_frequency_eV": 0.11, "highest_plasma_frequency_eV": 0.47, "resistivity_times_mean_free_path_along_best_axis_1e-16_ohm_m2": 378, "resistivity_times_mean_free_path_along_worst_axis_1e-16_ohm_m2": null}, "ground_state": {"method": "r²SCAN+rVV10", "program": "dft", "energy_above_hull_meV_per_atom": 48, "magnetic_order": "antiferromagnetic", "kind_of_order_is_decided_in_this_method": false}, "notes_on_the_results": {"notes": ["The plasma frequency is 0.47 eV along a, 0.29 along b and 0.11 along c, with a root mean square of 0.33. On their own k-mesh, these sums have 0.058 states per eV and atom at the Fermi level.", "The resistivity times λ is 378 × 10⁻¹⁶ Ω m² at 2° from the normal to the bc plane, 830 along b and 2400 at 2° from c, with a harmonic mean of 705. A product of over 999 isn't given as a value, since it is only rough, and the k-mesh's noise can make it far too low.", "A plasma frequency under 0.2 eV may be mostly the k-mesh's noise.", "In this method it has few carriers, whose number rests on a slight overlap of the bands, so these figures are only rough.", "The remaining notes are on the crystal's structure and ground state.", "The magnetic order is undecided, since the lowest states are too close to rank with confidence.", "The ground state's bands, in r²SCAN+rVV10, touch or overlap only slightly, and that functional can close a real gap."]}, "run_times": {"this_property": ["r²SCAN+rVV10 single point with band energies, 5 runs (12 atoms, 336 k-points, spin-polarised): from 18 s (bands at 88 k-points) to 34 s (bands at 320 k-points) on 16 vCPUs (AMD EPYC), summing to 2.4 min.", "BoltzTraP2, band interpolation and Boltzmann transport, 3 runs (12 atoms, 4 bands): from 3 s (88 irreducible k-points) to 5 s (594 irreducible k-points) on 4 vCPUs (AMD EPYC), summing to 12 s.", "Together these used 38 vCPU-minutes."]}}